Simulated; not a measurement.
{"formula": "Ta6CrRu", "space_group": "I4/mmm", "property": "Mössbauer parameters", "of": {"nucleus": "99Ru"}, "method": {"name": "r²SCAN", "program": "dft", "known_error": "In our tests its isomer shifts missed 11 measured ones by 0.06 mm/s on average, of a range of 1.9."}, "notes": ["The parameters are for atoms at rest. Velocities are for the γ ray of 89.4 keV. The coupling is eQVzz, for the excited level's tabulated quadrupole moment Q of +231 mb (Stone, IAEA, INDC(NDS)-0833, 2021).", "The isomer shift is against Ru metal, from the density at the nucleus by a straight line that is fitted to the measured shifts of 11 sites. Four of those are complex ions, which we calculated in salts of our own choice. We haven't compared this nucleus's calculated couplings with measured ones.", "Spin–orbit coupling is left out, which can move the gradients at and beside Ta. In our tests it moved some heavy elements' by next to nothing, and Bi's in Bi₂Se₃ by over half.", "The remaining notes are on the crystal's structure and ground state.", "r²SCAN puts the magnetic metals Cr, Fe and Co too low in energy beside many of their compounds, so one that has been made can seem unstable, most of all where that element is among its competing phases."], "values": {"sites": {"Ru": {"isomer_shift_mm_per_s": 0.12, "quadrupole_coupling_mm_per_s": -0.05, "Vzz_1e21_V_per_m2": -0.71, "asymmetry": 0, "Vzz_axis": "along c"}}}, "structure": {"cell": {"a": 4.492, "c": 13.161}, "sites": [["Ta", "4e", 0, 0, 0.2474], ["Ta", "8g", 0, 0.5, 0.1175], ["Cr", "2a", 0, 0, 0], ["Ru", "2b", 0, 0, 0.5]], "relaxed_in": "r²SCAN", "starting_structure": "a calculated one from the Alexandria database"}, "ground_state": {"method": "r²SCAN", "program": "dft", "energy_above_hull_meV_per_atom": 33, "magnetic_order": "none"}, "notes_on_the_results": {"notes": ["By Löwdin's projections, Ru's d orbitals hold 7.28 electrons, and dxy + dx²−y² − (dxz + dyz)/2 − dz² is 0.00, with z along the axis of Vzz. These counts move charge from anions to cations, so they compare only between sites with like neighbours, and to about 0.03 electron. A positive imbalance makes Vzz more positive, but uneven p orbitals, which aren't counted, often outweigh it."]}, "run_times": {"this_property": ["r²SCAN single point with electric field gradients (8 atoms, 3,087 k-points): 8 s on 16 vCPUs (AMD EPYC).", "r²SCAN single point with electric field gradients (8 atoms, 1,600 k-points): 19 s on 4 vCPUs (AMD EPYC).", "r²SCAN single point (8 atoms, 800 k-points): 15 s on 4 vCPUs (AMD EPYC).", "Together these used 4.4 vCPU-minutes."]}}